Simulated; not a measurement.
{"subject": "A step of wet etching: the Si–O bond of SiF₃–OGe(OH)₃, attacked in water by H₃O⁺ (hydrolysis), with 3 further water molecules", "context": "The cluster is a free molecule that stands for one site of SiGe's oxide, with no lattice to hold it. The etchant is met in acid baths. Clusters and etchants are crossed systematically, so this needn't be a workable etch, and one step's rate isn't a film's etch rate.", "cluster_smiles": "[OH][Ge]([OH])([OH])[O:2][Si:1](F)(F)F", "etchant_smiles": "[OH3+:3]", "numbered_atoms": "1 is the centre, 2 leaves it, and 3 or an atom like it attacks. Protons on N, O, S and halogens are free to move, so the names are of the starting forms.", "total_charge": 1, "method": {"search": "A learned potential (OrbMol-v2), with a correction for the solvent that we fitted to DFT, searched at random for the complexes, intermediates and saddles, with protons passing directly or by way of the other molecules. It kept only paths on which the named etchant breaks the named bond, though a water may bind the centre too, and which leave the cluster's other bonds whole. So an attack by another of the molecules, on another bond or on a capping group may be faster. Most of that search ran on a quicker network that we taught to copy the potential, which then refined the lowest. All structures are closed shells, so no path by way of radicals, or of the solid's own electrons and holes, was searched.", "structures_and_vibrations": "B3LYP-D4 in PySCF, in a C-PCM continuum of water with SMD's radii (but at least 2 Å for metals), then converged the lowest candidates, followed each saddle downhill to both its ends by relaxations in short steps, and gave the vibrations, by differences of its forces. Its basis is def2-SVP on H to F, and def2-TZVP on heavier atoms without the main groups' f functions, with diffuse functions on N, chalcogens and halogens. Every structure, vibration and energy here is from DFT or beyond. ", "energies": "Final energies are single points by PySCF, in the def2-TZVPD basis with density fitting, in SMD's continuum of water at 25 °C, with SMD18's radii for Br and I and at least 2 Å for each metal. Elements past Kr have def2's scalar-relativistic core potentials, and there is no other relativity, no spin–orbit coupling and no counterpoise correction. The second continuum is C-PCM, with 1.2 times the van der Waals radii (1.32 Å for H, and at least 2.4 Å for metals) and no surface tensions. The values in a vacuum are on the same structures. There most ions with two or more negative charges don't bind their last electrons, which only the basis holds in. CCSD(T) is a composite estimate of its basis limit in a vacuum, with ωB97M-V's solvation energy added: Hartree–Fock in quadruple zeta, MP2's correlation extrapolated from triple and quadruple zeta (both by PySCF), and Psi4's DLPNO-CCSD(T) less its local MP2 in triple zeta, with its normal cut-offs, but for a tight one on pairs and looser ones on triples. The bases are jun-cc-pV(n+d)Z for H, B to F and Al to Cl, cc-pwCVnZ for the d block, and aug-cc-pwCVnZ less its highest diffuse shell for the heavier p block, with core potentials from Cu on. The d block's outer cores and the heavier p block's d shells are correlated, and other cores are frozen. On 14 small reactions of ours, the local approximation was 0.014 eV (0.6% of their mean size) from canonical CCSD(T) on average, and at most 0.04 eV (3%), and bound every complex a little too weakly.", "charges_and_bond_orders": "Charges, Wiberg's bond orders (both in intrinsic atomic orbitals) and frontier levels are ωB97M-V's in SMD. Atoms are numbered by their lines in that point's own structure, and angles are in degrees.", "free_energies": "A free energy adds to each method's energy the zero-point and thermal terms of a rigid rotor and harmonic oscillator, with Grimme's free-rotor entropy for soft modes, at 1 mol/L. Each state is the lowest arrangement that was found for it, with no symmetry number or entropy of conformers, so values are for one bond. Changes of conformer and of hydrogen bonds, the moves of protons away from an intermediate's centre or within the reactants' and products' complexes, and a metal's uptake of water are all taken to be fast.", "barriers_and_rates": "The barrier is the largest rise in free energy along the path, from the separate reactants, their complex, or any intermediate that is reached before that rise's top. B3LYP-D4, with estimated thermal terms, judges which minima off the path are so reached. But where such a minimum seemed deep enough to raise the barrier, and its way in lay within about 30 kJ/mol of that top, ωB97M-V at 25 °C settles it for all methods. Every method's barrier is along the path that is lowest by ωB97M-V, which needn't be its own lowest. Rates are Eyring's, with no tunnelling or recrossing. The continuum is that of pure water at 25 °C at every temperature, which is a rough stand-in for a hot or concentrated bath, and its own entropy is counted in the energy. Bringing molecules together costs a gas's entropy here, so a barrier from the separate reactants probably grows too fast with temperature, by roughly 15 kJ/mol in 100 K, and these rates give no reliable activation energy."}, "known_errors": "These calculations missed their check against measurements, in every method. On 31 measured rates of molecules in water, ωB97M-V's barriers are 13 kJ/mol (17%) off on average, which is over a hundredfold in rate. It orders 49 of 53 clearly different pairs of molecules' rates rightly, but its differences are about as far off as the measured ones are large. Against 19 etch rates of Si, Ge and their compounds, each taken as one site's barrier, it's 27 kJ/mol (30%) off, and orders only 16 of 21 clear pairs rightly, so it doesn't predict selectivities. Its 22 activation energies are 30 kJ/mol (51%) too low on average. No molecule tested an oxidation, fluoride's attack on Si, or any bond of Si or Ge but Si–O, and nothing tested HfO₂, ZrO₂, a low-k film or any III–V compound but AlN. For Si–O bonds, ωB97M-V's barriers are 13 kJ/mol (19%) too high on average for four methylsiloxanes with H₃O⁺ and OH⁻, but 30 (30%) too low against six etch rates of silica. H₃O⁺ has to stay beside the bond, and one of its own few waters attacks, so its barrier is probably higher than in a bath. Water's own path also runs in such a bath, so a barrier above water's doesn't mean that this etchant slows the step. In our own tests, three new searches in place of the one, with an earlier and less thorough way of following them up, moved 102 barriers by 4 kJ/mol (6%) on average, 13 of them by over 10, and by at most 26. Converging and vibrating the structures again in a triple-zeta basis on every atom moved 21 smaller cases' barriers by 1.2 kJ/mol (1.4%) on average, and by at most 4. The forces leave out the grid's response. Adding it, on a finer grid, moved 34 structures' free energies by 0.3 kJ/mol on average (0.4% of a typical barrier), and by at most 3.", "separate_reactants": {"about": "The zero of every level is the cluster alone at 1 mol/L, and the etchant together with its waters at 1 mol/L, each in the continuum.", "cluster": {"centre": "Si6", "centre's_charge": 2.15, "centre's_neighbours": [{"atoms": "Si6–O5", "group": "O(Ge), which leaves", "length_ang": 1.58, "bond_order": 0.82, "charge": -0.99, "hydrogen_bonds_accepted": 0}, {"atoms": "Si6–F7", "group": "F", "length_ang": 1.585, "bond_order": 0.66, "charge": -0.57, "hydrogen_bonds_accepted": 0, "angle_from_the_leaving_atom": 110}, {"atoms": "Si6–F8", "group": "F", "length_ang": 1.587, "bond_order": 0.66, "charge": -0.57, "hydrogen_bonds_accepted": 0, "angle_from_the_leaving_atom": 113}, {"atoms": "Si6–F9", "group": "F", "length_ang": 1.586, "bond_order": 0.66, "charge": -0.57, "hydrogen_bonds_accepted": 0, "angle_from_the_leaving_atom": 113}], "highest_filled_eV": -11.85, "lowest_empty_eV": 0.317}, "etchant_with_its_waters": {"molecules": "H₃O⁺ + 3 H₂O", "highest_filled_eV": -12.24, "imaginary_modes_counted_as_real_per_cm": ["30i"]}}, "mechanism": "associative: the centre takes a new group, and the bond breaks afterwards", "lowest_path_found": [{"point": "the reactants' complex", "molecules": "GeSiH₃O₄F₃ + H₃O⁺ + 3 H₂O", "energy_without_thermal_terms_by_ωB97M-V_kJ_per_mol": -39.0, "centre": "Si6", "centre's_charge": 2.12, "centre's_neighbours": [{"atoms": "Si6–O5", "group": "O(Ge), which leaves", "length_ang": 1.58, "bond_order": 0.81, "charge": -0.98, "hydrogen_bonds_accepted": 0}, {"atoms": "Si6–F7", "group": "F", "length_ang": 1.584, "bond_order": 0.66, "charge": -0.56, "hydrogen_bonds_accepted": 0, "angle_from_the_leaving_atom": 115}, {"atoms": "Si6–F8", "group": "F", "length_ang": 1.593, "bond_order": 0.65, "charge": -0.57, "hydrogen_bonds_accepted": 0, "angle_from_the_leaving_atom": 111}, {"atoms": "Si6–F9", "group": "F", "length_ang": 1.584, "bond_order": 0.66, "charge": -0.56, "hydrogen_bonds_accepted": 0, "angle_from_the_leaving_atom": 112}]}, {"point": "saddle 1", "what": "Between the two ends of its descents, Si6–O11 forms.", "unstable_mode_per_cm": "159i", "that_mode_mostly_changes": ["Si6–O11"], "free_energy_at_25_C_kJ_per_mol": {"ωB97M-V": 51.4, "PBE0-D3(BJ)": 51.5, "r²SCAN-D4": 47.0, "LC-ωPBE-D3(BJ)": 56.8, "ωB97M-V in C-PCM": 63.9}, "energy_without_thermal_terms_by_ωB97M-V_kJ_per_mol": -33.6, "centre": "Si6", "centre's_charge": 2.07, "centre's_neighbours": [{"atoms": "Si6–O5", "group": "O(Ge), which leaves", "length_ang": 1.605, "bond_order": 0.76, "charge": -0.98, "hydrogen_bonds_accepted": 0}, {"atoms": "Si6–F7", "group": "F", "length_ang": 1.627, "bond_order": 0.6, "charge": -0.6, "hydrogen_bonds_accepted": 0, "angle_from_the_leaving_atom": 102}, {"atoms": "Si6–F8", "group": "F", "length_ang": 1.597, "bond_order": 0.64, "charge": -0.57, "hydrogen_bonds_accepted": 0, "angle_from_the_leaving_atom": 118}, {"atoms": "Si6–F9", "group": "F", "length_ang": 1.6, "bond_order": 0.64, "charge": -0.57, "hydrogen_bonds_accepted": 0, "angle_from_the_leaving_atom": 120}, {"atoms": "Si6–O11", "group": "OH₂", "length_ang": 2.24, "bond_order": 0.23, "charge": -0.69, "hydrogen_bonds_accepted": 1, "angle_from_the_leaving_atom": 82}]}, {"point": "intermediate 1", "what": "an adduct", "molecules": "GeSiH₅O₅F₃ + H₃O⁺ + 2 H₂O", "free_energy_at_25_C_kJ_per_mol": {"ωB97M-V": 39.7, "PBE0-D3(BJ)": 39.1, "r²SCAN-D4": 35.1, "LC-ωPBE-D3(BJ)": 41.1, "ωB97M-V in C-PCM": 54.4}, "energy_without_thermal_terms_by_ωB97M-V_kJ_per_mol": -42.6, "centre": "Si6", "centre's_charge": 2.04, "centre's_neighbours": [{"atoms": "Si6–O5", "group": "O(Ge), which leaves", "length_ang": 1.633, "bond_order": 0.72, "charge": -0.98, "hydrogen_bonds_accepted": 0}, {"atoms": "Si6–F7", "group": "F", "length_ang": 1.661, "bond_order": 0.56, "charge": -0.62, "hydrogen_bonds_accepted": 0, "angle_from_the_leaving_atom": 96}, {"atoms": "Si6–F8", "group": "F", "length_ang": 1.618, "bond_order": 0.61, "charge": -0.59, "hydrogen_bonds_accepted": 0, "angle_from_the_leaving_atom": 124}, {"atoms": "Si6–F9", "group": "F", "length_ang": 1.618, "bond_order": 0.61, "charge": -0.59, "hydrogen_bonds_accepted": 0, "angle_from_the_leaving_atom": 119}, {"atoms": "Si6–O11", "group": "OH₂", "length_ang": 1.905, "bond_order": 0.39, "charge": -0.69, "hydrogen_bonds_accepted": 0, "angle_from_the_leaving_atom": 85}]}, {"point": "saddle 2", "what": "Between the two ends of its descents, H19 moves from O10 to O11.", "unstable_mode_per_cm": "398i", "that_mode_mostly_changes": ["O11–H19", "O10–H19"], "free_energy_at_25_C_kJ_per_mol": {"ωB97M-V": 54.9, "PBE0-D3(BJ)": 49.6, "r²SCAN-D4": 42.1, "LC-ωPBE-D3(BJ)": 53.3, "ωB97M-V in C-PCM": 72.8}, "energy_without_thermal_terms_by_ωB97M-V_kJ_per_mol": -18.7, "centre": "Si6", "centre's_charge": 2.03, "centre's_neighbours": [{"atoms": "Si6–O5", "group": "O(Ge), which leaves", "length_ang": 1.644, "bond_order": 0.71, "charge": -0.97, "hydrogen_bonds_accepted": 0}, {"atoms": "Si6–F7", "group": "F", "length_ang": 1.711, "bond_order": 0.48, "charge": -0.6, "hydrogen_bonds_accepted": 1, "angle_from_the_leaving_atom": 94}, {"atoms": "Si6–F8", "group": "F", "length_ang": 1.67, "bond_order": 0.54, "charge": -0.63, "hydrogen_bonds_accepted": 0, "angle_from_the_leaving_atom": 94}, {"atoms": "Si6–F9", "group": "F", "length_ang": 1.627, "bond_order": 0.62, "charge": -0.59, "hydrogen_bonds_accepted": 0, "angle_from_the_leaving_atom": 119}, {"atoms": "Si6–O10", "group": "OH₂", "length_ang": 1.741, "bond_order": 0.55, "charge": -0.74, "hydrogen_bonds_accepted": 0, "angle_from_the_leaving_atom": 116}], "other_changing_bonds": [{"atoms": "O10–H19", "length_ang": 1.158, "bond_order": 0.46}, {"atoms": "O11–H19", "length_ang": 1.271, "bond_order": 0.36}]}, {"point": "intermediate 2", "what": "an adduct", "molecules": "GeSiH₄O₅F₃⁻ + 2 H₃O⁺ + H₂O", "free_energy_at_25_C_kJ_per_mol": {"ωB97M-V": 54.2, "PBE0-D3(BJ)": 49.9, "r²SCAN-D4": 47.4, "LC-ωPBE-D3(BJ)": 53.5, "ωB97M-V in C-PCM": 77.9}, "energy_without_thermal_terms_by_ωB97M-V_kJ_per_mol": -35.8, "centre": "Si6", "centre's_charge": 2.01, "centre's_neighbours": [{"atoms": "Si6–O5", "group": "O(Ge), which leaves", "length_ang": 1.654, "bond_order": 0.68, "charge": -0.97, "hydrogen_bonds_accepted": 0}, {"atoms": "Si6–F7", "group": "F", "length_ang": 1.741, "bond_order": 0.45, "charge": -0.6, "hydrogen_bonds_accepted": 1, "angle_from_the_leaving_atom": 93}, {"atoms": "Si6–F8", "group": "F", "length_ang": 1.687, "bond_order": 0.53, "charge": -0.64, "hydrogen_bonds_accepted": 0, "angle_from_the_leaving_atom": 93}, {"atoms": "Si6–F9", "group": "F", "length_ang": 1.633, "bond_order": 0.61, "charge": -0.59, "hydrogen_bonds_accepted": 0, "angle_from_the_leaving_atom": 117}, {"atoms": "Si6–O10", "group": "OH", "length_ang": 1.687, "bond_order": 0.66, "charge": -0.86, "hydrogen_bonds_accepted": 1, "angle_from_the_leaving_atom": 119}]}, {"point": "saddle 3", "what": "Between the two ends of its descents, H25 moves from O12 to O5.", "unstable_mode_per_cm": "309i", "that_mode_mostly_changes": ["O12–H25", "O5–H25"], "free_energy_at_25_C_kJ_per_mol": {"ωB97M-V": 49.9, "PBE0-D3(BJ)": 46.5, "r²SCAN-D4": 40.0, "LC-ωPBE-D3(BJ)": 48.6, "ωB97M-V in C-PCM": 63.9}, "energy_without_thermal_terms_by_ωB97M-V_kJ_per_mol": -27.7, "note": "By ωB97M-V, with the thermal terms, it lies under a neighbouring minimum, and so is no barrier from that side.", "centre": "Si6", "centre's_charge": 2.04, "centre's_neighbours": [{"atoms": "Si6–O5", "group": "OH(Ge), which leaves", "length_ang": 1.817, "bond_order": 0.46, "charge": -0.86, "hydrogen_bonds_accepted": 0}, {"atoms": "Si6–F7", "group": "F", "length_ang": 1.635, "bond_order": 0.58, "charge": -0.58, "hydrogen_bonds_accepted": 0, "angle_from_the_leaving_atom": 87}, {"atoms": "Si6–F8", "group": "F", "length_ang": 1.622, "bond_order": 0.61, "charge": -0.59, "hydrogen_bonds_accepted": 0, "angle_from_the_leaving_atom": 88}, {"atoms": "Si6–F9", "group": "F", "length_ang": 1.668, "bond_order": 0.56, "charge": -0.62, "hydrogen_bonds_accepted": 0, "angle_from_the_leaving_atom": 178}, {"atoms": "Si6–O10", "group": "OH", "length_ang": 1.667, "bond_order": 0.69, "charge": -0.86, "hydrogen_bonds_accepted": 1, "angle_from_the_leaving_atom": 88}], "other_changing_bonds": [{"atoms": "O5–H25", "length_ang": 1.159, "bond_order": 0.46}, {"atoms": "O12–H25", "length_ang": 1.261, "bond_order": 0.37}]}, {"point": "intermediate 3", "what": "an adduct", "molecules": "GeSiH₅O₅F₃ + H₃O⁺ + 2 H₂O", "free_energy_at_25_C_kJ_per_mol": {"ωB97M-V": 49.3, "PBE0-D3(BJ)": 47.2, "r²SCAN-D4": 41.5, "LC-ωPBE-D3(BJ)": 49.2, "ωB97M-V in C-PCM": 62.1}, "energy_without_thermal_terms_by_ωB97M-V_kJ_per_mol": -29.6, "centre": "Si6", "centre's_charge": 2.04, "centre's_neighbours": [{"atoms": "Si6–O5", "group": "OH(Ge), which leaves", "length_ang": 1.837, "bond_order": 0.44, "charge": -0.83, "hydrogen_bonds_accepted": 0}, {"atoms": "Si6–F7", "group": "F", "length_ang": 1.632, "bond_order": 0.59, "charge": -0.58, "hydrogen_bonds_accepted": 0, "angle_from_the_leaving_atom": 86}, {"atoms": "Si6–F8", "group": "F", "length_ang": 1.619, "bond_order": 0.61, "charge": -0.59, "hydrogen_bonds_accepted": 0, "angle_from_the_leaving_atom": 88}, {"atoms": "Si6–F9", "group": "F", "length_ang": 1.663, "bond_order": 0.56, "charge": -0.62, "hydrogen_bonds_accepted": 0, "angle_from_the_leaving_atom": 177}, {"atoms": "Si6–O10", "group": "OH", "length_ang": 1.663, "bond_order": 0.69, "charge": -0.86, "hydrogen_bonds_accepted": 1, "angle_from_the_leaving_atom": 88}]}, {"point": "saddle 4", "what": "Between the two ends of its descents, Si6–O5 breaks.", "unstable_mode_per_cm": "109i", "that_mode_mostly_changes": ["O5–Si6"], "free_energy_at_25_C_kJ_per_mol": {"ωB97M-V": 57.9, "PBE0-D3(BJ)": 60.6, "r²SCAN-D4": 54.4, "LC-ωPBE-D3(BJ)": 64.6, "ωB97M-V in C-PCM": 80.0}, "energy_without_thermal_terms_by_ωB97M-V_kJ_per_mol": -24.0, "centre": "Si6", "centre's_charge": 2.06, "centre's_neighbours": [{"atoms": "Si6–O5", "group": "OH(Ge), which leaves", "length_ang": 2.197, "bond_order": 0.24, "charge": -0.81, "hydrogen_bonds_accepted": 0}, {"atoms": "Si6–F7", "group": "F", "length_ang": 1.608, "bond_order": 0.62, "charge": -0.58, "hydrogen_bonds_accepted": 0, "angle_from_the_leaving_atom": 80}, {"atoms": "Si6–F8", "group": "F", "length_ang": 1.604, "bond_order": 0.63, "charge": -0.58, "hydrogen_bonds_accepted": 0, "angle_from_the_leaving_atom": 80}, {"atoms": "Si6–F9", "group": "F", "length_ang": 1.629, "bond_order": 0.59, "charge": -0.61, "hydrogen_bonds_accepted": 0, "angle_from_the_leaving_atom": 174}, {"atoms": "Si6–O11", "group": "OH", "length_ang": 1.608, "bond_order": 0.81, "charge": -0.91, "hydrogen_bonds_accepted": 0, "angle_from_the_leaving_atom": 87}]}, {"point": "the products' complex", "molecules": "GeH₄O₄ + SiHOF₃ + H₃O⁺ + 2 H₂O", "energy_without_thermal_terms_by_ωB97M-V_kJ_per_mol": -29.5, "centre": "Si6", "centre's_charge": 2.13, "centre's_neighbours": [{"atoms": "Si6–O5", "group": "OH(Ge), which leaves", "length_ang": 3.611, "bond_order": 0, "charge": -0.86, "hydrogen_bonds_accepted": 0}, {"atoms": "Si6–F7", "group": "F", "length_ang": 1.588, "bond_order": 0.65, "charge": -0.56, "hydrogen_bonds_accepted": 0}, {"atoms": "Si6–F8", "group": "F", "length_ang": 1.585, "bond_order": 0.66, "charge": -0.57, "hydrogen_bonds_accepted": 0}, {"atoms": "Si6–F9", "group": "F", "length_ang": 1.588, "bond_order": 0.66, "charge": -0.57, "hydrogen_bonds_accepted": 0}, {"atoms": "Si6–O11", "group": "OH", "length_ang": 1.587, "bond_order": 0.84, "charge": -0.92, "hydrogen_bonds_accepted": 1}]}], "barrier": {"range_over_the_methods_kJ_per_mol": 25.6, "that_range_as_percent_of_ωB97M-V's_barrier": 44, "by_ωB97M-V_it_runs": "from the separate reactants to saddle 4", "its_parts_by_ωB97M-V_kJ_per_mol": {"energy_in_a_vacuum": 35.0, "the_continuum": -59.0, "zero_point_energy": 16.2, "thermal_enthalpy": -7.9, "minus_T_times_entropy": 73.6}, "the_same_rise_by_the_structures'_B3LYP-D4_kJ_per_mol": 50.5}, "rates": [{"celsius": 25, "barrier_by_ωB97M-V_kJ_per_mol": 57.9, "log10_of_the_rate_per_second_with_1_mol_per_L_of_etchant": {"ωB97M-V": 2.7, "PBE0-D3(BJ)": 2.2, "r²SCAN-D4": 3.3, "LC-ωPBE-D3(BJ)": 1.5, "ωB97M-V in C-PCM": -1.2}, "log10_of_the_dilute_rate_constant_from_the_separate_reactants_by_ωB97M-V_L_per_mol_s": 2.7}, {"celsius": 80, "barrier_by_ωB97M-V_kJ_per_mol": 70.7, "log10_of_the_rate_per_second_with_1_mol_per_L_of_etchant": {"ωB97M-V": 2.4, "PBE0-D3(BJ)": 2.0, "r²SCAN-D4": 2.9, "LC-ωPBE-D3(BJ)": 1.4, "ωB97M-V in C-PCM": -0.9}}, {"celsius": 160, "barrier_by_ωB97M-V_kJ_per_mol": 89.2, "log10_of_the_rate_per_second_with_1_mol_per_L_of_etchant": {"ωB97M-V": 2.2, "PBE0-D3(BJ)": 1.9, "r²SCAN-D4": 2.6, "LC-ωPBE-D3(BJ)": 1.4, "ωB97M-V in C-PCM": -0.5}}], "net_reaction": {"about": "That bond's reaction with the neutral reagent, between separate molecules in the continuum with no explicit water, each at 1 mol/L but for water, which is pure. Against eight measured equilibria, ωB97M-V's net reactions are 28 kJ/mol (109%) too favourable for the four in which HF replaces a borate's OH, and 6 (47%) off on average for the rest.", "smiles": "O + [OH][Ge]([OH])([OH])[O][Si](F)(F)F >> O[Si](F)(F)F + [OH][Ge]([OH])([OH])[OH]", "free_energy_at_25_C_kJ_per_mol": {"ωB97M-V": -3.4, "PBE0-D3(BJ)": -3.8, "r²SCAN-D4": -5.0, "LC-ωPBE-D3(BJ)": -2.1, "CCSD(T)": -3.6, "ωB97M-V in C-PCM": -3.0}, "energy_without_thermal_terms_by_ωB97M-V_kJ_per_mol": 14.2}, "other_saddles_or_held_points": {"about": "These are the structures' own B3LYP-D4 energies, with no thermal terms, above the reactants' complex. None is on the paths above.", "list": [{"between": ["an adduct", "an adduct"], "is_a_saddle": true, "energy_kJ_per_mol": 28.8, "changing_bonds_ang": ["O–H 1.17", "O–H 1.25"]}, {"between": ["the products' complex", "an adduct"], "is_a_saddle": true, "energy_kJ_per_mol": 38.5, "changing_bonds_ang": ["O–Si 2.85", "O–H 1.07", "O–H 1.34", "O–H 1.10", "O–H 1.41"]}, {"between": ["intermediate 1", "an adduct"], "is_a_saddle": true, "energy_kJ_per_mol": 41.8, "changing_bonds_ang": ["Si–O 2.54"]}]}, "starts_in_the_search": 10177, "series": ["SiF₃ bound to a glass's dopant through O, in which what changes is the group that leaves", "SiF₃–OGe(OH)₃ with each etchant"], "structures_ang": {"the separate cluster": ["O -0.639 -1.499 -1.902", "Ge 0.127 -1.012 -0.395", "O -0.055 -2.439 0.616", "O 1.752 -0.330 -0.516", "O -0.787 0.347 0.323", "Si -0.671 1.840 0.829", "F -2.100 2.400 1.221", "F -0.073 2.823 -0.263", "F 0.247 1.987 2.114", "H -0.573 -0.823 -2.597", "H 0.378 -2.349 1.482", "H 2.395 -0.945 -0.910"], "the reactants' complex": ["O 0.695 1.351 1.808", "Ge 1.886 0.784 0.609", "O 2.028 1.741 -0.847", "O 3.519 0.668 1.249", "O 1.220 -0.834 0.281", "Si 0.784 -1.895 -0.805", "F -0.700 -1.727 -1.333", "F 1.694 -1.789 -2.108", "F 0.954 -3.381 -0.286", "O -0.197 1.516 -2.384", "O -1.194 -2.210 1.521", "O -1.698 0.324 1.493", "O -2.415 1.052 -0.818", "H 0.780 2.290 2.044", "H 1.216 1.692 -1.420", "H 3.550 0.287 2.143", "H -0.068 0.823 -3.053", "H -0.352 2.327 -2.896", "H -0.809 0.768 1.656", "H -0.795 -2.491 2.360", "H -1.974 -2.777 1.410", "H -1.531 -0.683 1.515", "H -1.998 0.592 0.530", "H -2.964 0.387 -1.262", "H -1.630 1.185 -1.405"], "saddle 1": ["O -1.487 -1.632 1.077", "Ge -1.689 -0.947 -0.555", "O -2.695 -1.925 -1.616", "O -2.292 0.719 -0.558", "O -0.016 -0.775 -1.071", "Si 0.936 -0.222 -2.239", "F 0.435 -1.090 -3.521", "F 2.461 -0.696 -2.249", "F 0.669 1.228 -2.861", "O 0.100 -0.037 2.457", "O 1.759 1.011 -0.560", "O 2.350 -0.714 1.524", "O -0.309 2.008 0.902", "H -2.316 -1.945 1.478", "H -2.500 -2.877 -1.553", "H -3.237 0.800 -0.346", "H 1.052 -0.340 2.155", "H -0.540 -0.702 2.056", "H -0.078 0.829 1.954", "H 2.417 1.676 -0.823", "H 1.050 1.499 -0.066", "H 2.347 -0.115 0.741", "H 3.120 -0.456 2.056", "H -1.127 1.782 0.402", "H -0.408 2.920 1.216"], "intermediate 1": ["O -1.043 -1.333 1.735", "Ge -0.646 -1.905 0.090", "O -0.387 -3.644 -0.020", "O -1.882 -1.446 -1.097", "O 0.767 -0.912 -0.240", "Si 1.555 -0.374 -1.565", "F 0.824 -1.405 -2.644", "F 3.035 -0.869 -1.995", "F 1.020 0.953 -2.321", "O -2.212 1.299 -0.830", "O 2.490 0.764 -0.357", "O 1.164 2.164 1.450", "O -1.316 1.292 1.533", "H -1.767 -1.822 2.164", "H 0.203 -3.987 0.674", "H -2.690 -1.984 -1.052", "H -1.681 1.347 0.553", "H -2.168 0.343 -1.066", "H -1.607 1.744 -1.446", "H 3.186 1.336 -0.725", "H 1.970 1.307 0.312", "H 1.207 3.119 1.267", "H 1.596 2.051 2.315", "H -1.247 0.309 1.739", "H -0.372 1.653 1.524"], "saddle 2": ["O 0.517 -0.941 -1.530", "Ge 1.804 -0.034 -0.692", "O 3.297 0.115 -1.622", "O 2.045 -0.887 0.850", "O 1.247 1.622 -0.568", "Si -0.056 2.423 0.037", "F -0.410 1.219 1.198", "F 0.050 3.680 -1.058", "F 0.150 3.471 1.264", "O -1.595 2.008 -0.663", "O -2.034 -0.343 -1.069", "O -1.754 -1.016 1.561", "O 0.130 -2.574 1.721", "H 0.721 -1.885 -1.650", "H 3.774 -0.728 -1.707", "H 2.797 -0.570 1.379", "H -1.866 2.540 -1.432", "H -0.936 -1.749 1.653", "H -1.872 0.899 -0.854", "H -1.133 -0.676 -1.351", "H -2.658 -0.506 -1.797", "H 0.285 -2.869 2.634", "H -2.099 -1.061 0.636", "H 0.910 -2.012 1.471", "H -1.315 -0.127 1.589"], "intermediate 2": ["O 0.409 -1.604 -1.249", "Ge 1.322 -0.102 -1.567", "O 2.344 -0.172 -3.000", "O 2.440 0.069 -0.182", "O 0.146 1.174 -1.682", "Si -1.264 1.781 -1.067", "F -0.605 1.928 0.537", "F -2.050 1.727 -2.560", "F -1.419 3.407 -1.059", "O -2.393 0.723 -0.394", "O -1.475 -1.505 0.541", "O -0.217 -1.332 2.846", "O 1.131 0.713 1.954", "H 0.962 -2.405 -1.252", "H 1.847 -0.078 -3.830", "H 3.185 0.670 -0.355", "H -3.084 0.448 -1.017", "H 1.750 0.400 1.209", "H -1.885 -0.605 0.284", "H -1.056 -1.439 1.457", "H -0.721 -1.646 -0.124", "H 0.675 -0.100 2.354", "H 0.289 -2.137 3.053", "H 0.417 1.227 1.468", "H -0.748 -1.141 3.639"], "saddle 3": ["O -0.978 2.009 -0.221", "Ge 0.064 1.228 -1.437", "O -0.418 1.482 -3.111", "O 1.701 1.824 -1.196", "O -0.016 -0.497 -0.943", "Si -1.420 -1.649 -1.002", "F -2.166 -0.564 -1.972", "F -0.426 -2.749 -1.661", "F -2.724 -2.683 -1.113", "O -1.525 -1.534 0.658", "O -0.893 0.596 1.974", "O 1.856 -1.280 0.372", "O 1.641 0.342 2.520", "H -1.012 2.979 -0.275", "H -1.250 1.026 -3.327", "H 2.300 1.614 -1.933", "H -2.215 -2.077 1.073", "H 2.140 1.176 2.470", "H 0.086 0.527 2.240", "H -1.142 -0.285 1.524", "H -0.948 1.277 1.230", "H 2.697 -1.166 -0.103", "H 1.900 -0.698 1.178", "H 1.850 -0.036 3.390", "H 0.900 -0.863 -0.336"], "intermediate 3": ["O -0.965 2.012 -0.223", "Ge 0.070 1.242 -1.447", "O -0.424 1.480 -3.117", "O 1.714 1.816 -1.219", "O -0.018 -0.493 -0.950", "Si -1.435 -1.661 -1.005", "F -2.172 -0.559 -1.956", "F -0.433 -2.743 -1.674", "F -2.735 -2.692 -1.123", "O -1.519 -1.549 0.652", "O -0.887 0.589 1.972", "O 1.883 -1.298 0.383", "O 1.632 0.357 2.547", "H -1.002 2.983 -0.273", "H -1.275 1.051 -3.319", "H 2.299 1.612 -1.969", "H -2.202 -2.093 1.076", "H 2.123 1.195 2.500", "H 0.093 0.524 2.246", "H -1.132 -0.291 1.524", "H -0.940 1.270 1.229", "H 2.730 -1.185 -0.078", "H 1.923 -0.718 1.183", "H 1.827 -0.011 3.426", "H 0.846 -0.839 -0.385"], "saddle 4": ["O 2.147 1.734 1.938", "Ge 0.976 0.573 1.323", "O 1.696 -1.054 1.426", "O -0.623 0.668 2.090", "O 0.608 0.756 -0.408", "Si -0.758 2.178 -1.378", "F -0.327 3.031 -0.086", "F 0.370 2.067 -2.514", "F -1.637 3.342 -2.102", "O 0.986 -1.361 -2.044", "O -1.895 1.045 -1.273", "O 0.075 -2.611 0.047", "O -1.957 -1.105 0.454", "H 1.752 2.599 2.145", "H 2.062 -1.277 2.299", "H -0.590 0.706 3.061", "H 1.883 -1.580 -2.347", "H 0.439 -1.309 -2.846", "H 0.400 -2.281 -0.854", "H -1.818 0.238 -0.712", "H 0.832 -0.019 -0.991", "H -0.803 -2.096 0.217", "H 0.734 -2.202 0.689", "H -1.714 -0.568 1.243", "H -2.838 -1.475 0.622"], "the products' complex": ["O 2.362 1.581 2.471", "Ge 1.374 0.524 1.458", "O 1.638 -1.222 1.761", "O -0.320 0.812 1.936", "O 1.720 0.821 -0.240", "Si -1.342 2.003 -1.745", "F -1.186 2.711 -0.332", "F -0.067 2.373 -2.612", "F -2.566 2.718 -2.461", "O 0.762 -1.201 -1.913", "O -1.527 0.429 -1.661", "O 0.041 -2.534 0.155", "O -1.922 -0.883 0.549", "H 3.297 1.587 2.206", "H 1.621 -1.462 2.703", "H -0.614 1.720 1.748", "H 1.159 -1.561 -2.722", "H -0.053 -0.728 -2.176", "H 0.363 -2.138 -0.734", "H -1.777 -0.073 -0.818", "H 1.459 0.080 -0.838", "H -0.823 -2.031 0.342", "H 0.692 -2.172 0.841", "H -1.483 -0.270 1.194", "H -2.808 -1.084 0.889"]}, "run_times": ["search by a learned potential (OrbMol-v2) plus a model of solvation (25 atoms): 711 s on 32 vCPUs (AMD EPYC).", "convergence of saddles, with the descents to their ends, by B3LYP-D4 in C-PCM water, in PySCF, 7 runs (25 atoms): 388 to 1,885 s each on 8 vCPUs (AMD EPYC, Intel Xeon).", "relaxation of the lowest candidates by B3LYP-D4 in C-PCM water, in PySCF, 6 runs (12 to 25 atoms): 245 to 551 s each on 8 vCPUs (AMD EPYC, Intel Xeon).", "vibrations by B3LYP-D4 in C-PCM water, in PySCF, 10 runs (12 to 25 atoms): 123 to 1,385 s each on 16 vCPUs (AMD EPYC, Intel Xeon).", "search by a learned potential (OrbMol-v2) plus a model of solvation, 2 runs (12 to 13 atoms): 102 to 310 s each on 16 vCPUs (AMD EPYC).", "relaxation of the lowest candidates by B3LYP-D4 in C-PCM water, in PySCF, 4 runs (3 to 13 atoms): 16 to 107 s each on 4 vCPUs (AMD EPYC, Intel Xeon).", "vibrations by B3LYP-D4 in C-PCM water, in PySCF, 4 runs (3 to 13 atoms): 7 to 149 s each on 4 vCPUs (AMD EPYC, Intel Xeon).", "search by a learned potential (OrbMol-v2) plus a model of solvation, 3 runs (3 to 9 atoms): 10 to 198 s each on 4 vCPUs (AMD EPYC, Intel Xeon).", "def2-TZVPD single points in PySCF, in four functionals in SMD water, and in ωB97M-V also in C-PCM and a vacuum, 9 runs (25 atoms): 580 to 977 s each on 8 vCPUs (AMD EPYC, Intel Xeon).", "def2-TZVPD single points in PySCF, in four functionals in SMD water, and in ωB97M-V also in C-PCM and a vacuum, 5 runs (3 to 13 atoms): 18 to 224 s each on 4 vCPUs (AMD EPYC)."]}